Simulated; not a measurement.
{"formula": "CaCo(SO4)2", "space_group": "C2/m", "property": "band gap and magnetic moments under pressure", "method": {"name": "r²SCAN+U (U = 2.3 eV on Co), from cells of slightly less and more volume with the shape and atoms relaxed, at 0 K", "program": "dft", "known_error": "In our tests of r²SCAN on nine mostly stiff crystals without moments, the gap's dE/d ln V was on average 1.0 eV from the measured one and its dE/dP 7 meV per GPa, though a soft crystal's error per GPa can be many times that, and those tests say nothing of a magnet's slopes."}, "notes": ["The remaining notes are on the crystal's structure and ground state.", "In our tests on oxides, the gap in r²SCAN with a U missed measured ones by 0.5 eV on average, and was about as often too wide as too narrow.", "r²SCAN+U can choose the wrong magnetic order, or give one to a crystal that really has none."], "caution": "Some of these results are doubtful; see the notes after them.", "values": {"gap_slope_with_pressure_meV_per_GPa": null, "gap_slope_with_log_volume_eV": null, "least_direct_gap_slope_with_log_volume_eV": null, "log_moment_slope_with_log_volume": null, "hydrostatic_bulk_modulus_GPa": null}, "structure": {"cell": {"a": 8.007, "b": 5.241, "c": 7.084, "beta": 92.75}, "sites": [["Ca", "2a", 0, 0, 0], ["Co", "2c", 0, 0, 0.5], ["S", "4i", 0.3626, 0, 0.7297], ["O", "4i", 0.248, 0, 0.5631], ["O", "4i", 0.2797, 0, 0.9103], ["O", "8j", 0.0294, 0.2675, 0.2745]], "relaxed_in": "r²SCAN+U (U = 2.3 eV on Co)", "starting_structure": "a calculated one from the Alexandria database"}, "ground_state": {"method": "r²SCAN+U", "program": "dft", "energy_above_hull_meV_per_atom": 17, "band_gap_eV": 3.83, "magnetic_order": "antiferromagnetic"}, "notes_on_the_results": {"notes": ["Under pressure the cell's shape doesn't follow smoothly, so the numbers that follow may be far off, and don't count as results. With 2% less and more volume (steps of 0.02 in ln V), and the shape and atoms relaxed, in the same magnetic order, the pressure changes by +1.40 and −1.51 GPa, which is a bulk modulus of 72.9 GPa. Each 1% of volume changes a by 0.52%, b by 0.08% and c by 0.39%, and the angles too. The r²SCAN+U gap changes by +23 meV when squeezed and by −5 meV when stretched. Those make no single slope. The squeezed side alone gives a dE/d ln V of −1.17 eV and the stretched side −0.23, and neither counts as a result. The least direct gap changes by +20 meV when squeezed and by −4 meV when stretched. Those make no single slope. The squeezed side alone gives a dE/d ln V of −1.01 eV and the stretched side −0.21, and neither counts as a result. The integral of the spin density's size, which is 0.25 μB per atom, changes by +0.03% when squeezed and by 0.00% when stretched, so d ln m/d ln V is −0.01."]}, "run_times": {"this_property": ["r²SCAN+U relaxation in a fixed cell, 11 runs (24 atoms, 160 k-points, spin-polarised): from 1.8 min (4 steps) to 7.4 min (6 steps) on 16 vCPUs (AMD EPYC), summing to 42 min.", "r²SCAN+U single point with band energies, 3 runs (24 atoms, 160 k-points, spin-polarised): from 57 s (bands at 83 k-points) to 1.9 min (bands at 86 k-points) on 16 vCPUs (AMD EPYC), summing to 4.0 min.", "Together these used 12 vCPU-hours."]}}